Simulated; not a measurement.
{"formula": "Y4Si2O7S3", "space_group": "I4_1/amd", "property": "point defect", "of": {"defect": "Y vacancy", "site": ["Y", "16h", 0, 0.0136, 0.3409]}, "method": {"name": "r²SCAN supercell at one k-point, searched from several starting structures in PBEsol, corrected for its size, and set against HSE06's band edges", "program": "VASP 6.6.1, with our DFT code for the band edges and the permittivity, our DFT code for the search for higher spins, and pydefect 0.10.1 for the correction", "known_error": "This sort of defect wasn't checked systematically, but donors' levels deeper than 0.1 eV were 0.4 eV from measured ones on average, and anion vacancies' 0.6 eV, and localised holes were up to 0.8 eV too deep; formation energies were 0.5 eV off for Schottky and Frenkel pairs, nearly all in halides, and a like calculation of neutral oxygen vacancies was 0.8 eV off."}, "notes": ["At a charge of −1 or above, the vacancy's holes can bond the anions around it in many ways. So further starting structures brought those anions together, or moved one towards the empty site. The most promising new structures, if any, were also relaxed in r²SCAN, and count where it finds them clearly lower. A still lower one isn't ruled out.", "The remaining notes are on the crystal's structure and ground state.", "The gap in r²SCAN is typically 20 to 30% too narrow, by our tests."], "caution": "Some of these results are doubtful; see the notes after them.", "structure": {"origin_choice": 2, "cell": {"a": 11.674, "c": 13.638}, "sites": [["Y", "16g", 0.1718, 0.4218, 0.875], ["Y", "16h", 0, 0.0136, 0.3409], ["Si", "16h", 0, 0.1249, 0.0961], ["O", "8e", 0, 0.25, 0.1482], ["O", "16h", 0, 0.0178, 0.1738], ["O", "32i", 0.1224, 0.1089, 0.0415], ["S", "4a", 0, 0.75, 0.125], ["S", "4b", 0, 0.25, 0.375], ["S", "16f", 0.3535, 0, 0]], "relaxed_in": "r²SCAN", "starting_structure": "a measured one from the Crystallography Open Database"}, "values": {"host_band_gap_eV": 3.53, "stable_charges": [1, -2, -3], "further_charges_may_be_stable": true, "transition_levels": [{"charges": "+1/-2", "above_valence_band_eV": 0.73, "below_conduction_band_eV": 2.8}, {"charges": "-2/-3", "above_valence_band_eV": 1.14, "below_conduction_band_eV": 2.39, "kind": "hole localised at the defect"}], "formation_energy_with_fermi_level_at_valence_band_top_eV": {"+1": 2.09, "-1": 3.8, "-2": 4.29, "-3": 5.43}, "formation_energy_with_fermi_level_in_mid_gap_eV": 0.13, "growth_for_these_energies": {"favours_the_defect": "most", "chemical_potentials_from_elements_at_0_K_eV": {"Y": -6.07}, "in_equilibrium_with": ["elemental S", "solid SiO₂ from the Materials Project", "solid Y₂SiO₄S (structure by analogy)"]}, "opposite_growth": {"chemical_potentials_from_elements_at_0_K_eV": {"Y": -3.31}, "in_equilibrium_with": ["elemental Si", "solid Y₂S₃ (structure by analogy)", "solid Y₂SiO₄S (structure by analogy)"], "adds_to_formation_energy_eV": 2.76}, "unpaired_electrons": {"+1": 0, "-2": 1, "-3": 0}, "capture_of_a_carrier": {"charge_before": -2, "captures": "electron", "zero_phonon_line_eV": 2.39, "relaxation_energy_eV": 0.81, "mean_phonon_energy_meV": 57, "huang_rhys_factor": 14.3, "classical_barrier_to_nonradiative_capture_eV": 0.76, "emission_peak_if_radiative_eV": 1.58, "emission_width_at_300_K_eV": 0.57}}, "ground_state": {"method": "r²SCAN", "program": "our DFT code", "energy_above_hull_meV_per_atom": 0, "magnetic_order": "none"}, "notes_on_the_results": {"notes": ["Charges from +3 to −3 were calculated, in a supercell of 64 atoms whose images lie 10.7 Å apart. There, at one mean-value k-point, away from Γ, VASP relaxed 43 defect structures with PBEsol, and then, with r²SCAN, the best at each charge that the defect held. A relaxation stops, often at its first step in the second functional, once it is predicted to gain under 4 meV more in the first or 8 meV in the second, and that gain is counted. One that runs out of steps may have up to 50 meV left. The size correction (after Kumagai and Oba) uses a static permittivity of 16.4 to 19.5 by axis. Of two sites it is on the one that is lowest at a charge of −3, by 1.31 eV in PBEsol. Its other charges were started only there, and on another site its levels may differ.", "Aligned by the mean electrostatic potential, HSE06's valence-band top lies 0.43 eV below r²SCAN's, and its conduction-band bottom 0.13 eV above r²SCAN's, whose gap is 2.97 eV with the supercell's settings. Unless it is said below, a deep level stays put while those edges move, so its depth changes by that edge's shift.", "The level (+1/−2) is where those two charges cross, but the charge 0 may be stable between them, since its hole might trap itself in so polar a crystal, and no distortion that would trap it was calculated. The charge of +1 may not be stable at all, since the state at a charge of 0 may lie lower. At the level (−2/−3) the hole is localised on a single S (one with 4 Y neighbours). Its energy is taken from the orbital that it empties, in the distorted cell with that orbital filled, since r²SCAN would spread it out, and moves with the valence-band top from r²SCAN to HSE06.", "At a charge of −3, its 3 nearest O (at first 2.28 to 2.43 Å away) move by 0.2 to 0.4 Å outwards, and its 2 nearest S (at first 2.77 Å away) move about 0.15 Å outwards. At a charge of +1, one S atom nearby moves 2.3 Å, into the empty site, and then has 2 S at 2.08 Å. At a charge of −2 the defect has the localised hole. 72% of its orbital is on one S. The S's 4 bonds to Y, of 2.81 to 2.88 Å, lengthen by 0.08 Å.", "At a charge of −1 it or the atoms near it can rearrange, but the best such structure that was found misses being stable by 0.24 eV where it comes nearest: its 3 nearest O (at first 2.28 to 2.43 Å away) move by 0.2 to 0.4 Å outwards, and its 2 nearest S (at first 2.77 Å away) move about 0.55 Å inwards, and two S have formed a bond of 2.11 Å.", "Where a closed shell's last filled and first empty orbitals lay close in energy and were at least partly localised, our DFT code relaxed it in r²SCAN both without spin and as a triplet. For the charge of +3, where they lay 0.98 eV apart, the triplet was then relaxed in VASP too, and there it lies 1.11 eV lower than the closed shell, and so takes its place. No state with opposed spins and no net moment was sought.", "At a charge of −2 the defect can capture an electron from the conduction-band bottom, which frees 2.39 eV. The atoms then move, by 2.0 amu^½ Å in mass-weighted distance, and give 0.81 eV to phonons, so the emission peaks at 1.58 eV. Of that relaxation, 0.34 eV is the correction for the cell's size, mostly for the ions' polarisation beyond it. The motion and its forces are only those within the cell. By the forces that set off that motion, the phonons' mean energy is 57 meV, and so the Huang–Rhys factor is 14. That makes the band 0.51 eV wide at half its height in the cold, and 0.57 eV at 300 K. The two states' parabolas cross 0.76 eV up, which is the classical barrier to capture without light. Any error in HSE06's gap passes into these energies. Stiff modes rule the phonons' mean energy, so the Huang–Rhys factor is a lower bound. In our tests in GaN, this method's emission peaks were 0.15 to 0.9 eV too low.", "These further numbers aren't settled. States at a charge of +3 and 0 aren't counted, since this method can't put a further, loosely held hole on the same footing as the trapped first one. If they are counted, then by r²SCAN's own states, at +3, +2, +1, 0, −1 and −3, without the trapped one, (+3/+1) lies 0.07 eV above the valence-band top, the metastable (0/−1) lies 0.51 eV above the valence-band top and (+1/−3) lies 0.84 eV above the valence-band top.", "By this method a hole also traps itself in the perfect crystal, by 0.71 eV, so no more than the rest of its depth binds it to the defect.", "O₂ is taken as no richer than at 1000 K and 1 bar, and all else is at 0 K. With the Fermi level less than 1.72 eV below the conduction-band bottom its energy is below zero, so it would form until it had pushed the Fermi level back.", "The size correction reaches 1.7 eV, so the energy at a charge of −3 is less sure. Only the nearest neighbours are listed, so longer bonds may be left out. HSE06 often makes so wide a gap too narrow, by a few tenths of an eV or, in the widest, by over 2 eV, so levels may lie further from one edge or both than is given, and one just inside the true gap may be missed. The edges' error also passes into the formation energies of charged states, and of those with a shallow or localised carrier."]}, "run_times": {"this_property": ["Our DFT code, r²SCAN single point (64 atoms, 16 k-points): 24 s on 4 vCPUs (Intel Xeon 6975P-C).", "Our DFT code, HSE06 single point with band energies (64 atoms, 16 k-points, bands at 1 k-point): 4.5 min on 32 vCPUs (AMD EPYC).", "Our DFT code, r²SCAN single point with band energies (64 atoms, 3×3×3 k-mesh, bands at 4 k-points): 14 s on 16 vCPUs (AMD EPYC).", "Our DFT code, r²SCAN DFPT Γ-point phonons, permittivity and Born charges with their ground state (64 atoms, 16 k-points, further k-points of its own for the field's response): 3.7 min on 16 vCPUs (AMD EPYC).", "pydefect, finite-size charge corrections, 57 runs: 2 to 4 s each on 4 vCPUs, summing to 2.2 min.", "Our DFT code, r²SCAN relaxation of a supercell's atoms, to compare its spins, 2 runs (63 atoms, 1 k-point): 7.3 min (9 steps) and 23 min (spin-polarised, 16 steps) on 4 vCPUs (Intel Xeon).", "Its runs, timed or not, include those on the perfect crystal, and any on an element, but not those behind its hull of competing phases."]}}